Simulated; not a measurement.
{"formula": "Ca2Mg3Pd2", "space_group": "C2/m", "property": "electric field gradients and quadrupole couplings", "method": {"name": "r²SCAN", "program": "our DFT code", "known_error": "In our tests on 74 crystals, 83 quadrupole couplings of various elements lay typically 10% from the measured ones, and within 25% four times in five, though small ones can be far off."}, "notes": ["The gradients are for atoms at rest. Vzz is the tensor's principal value of largest size. A coupling is the size of eQVzz/h, for the isotope's tabulated quadrupole moment Q (Stone, IAEA, INDC(NDS)-0833, 2021). A site's number counts its element's sites in the structure's order.", "The gradient at Pd is what is left of large parts that cancel. In our repeats of gradients over 0.3 × 10²¹ V/m² that passed our other checks, our DFT code's and VASP's sizes differed by over a quarter at 3 of 36 sites of Pd and 12 of 55 of Pt."], "caution": "Some of these results are doubtful; see the notes after them.", "structure": {"cell": {"a": 10.622, "b": 4.286, "c": 7.676, "beta": 114.03}, "sites": [["Ca", "4i", 0.3558, 0, 0.2117], ["Mg", "2a", 0, 0, 0], ["Mg", "4i", 0.1394, 0, 0.4386], ["Pd", "4i", 0.3602, 0, 0.7945]], "relaxed_in": "r²SCAN", "starting_structure": "a calculated one from the Alexandria database"}, "values": {"sites": {"Ca": {"Vzz_1e21_V_per_m2": -2.02, "asymmetry": 0.52, "isotope": "43Ca", "quadrupole_coupling_size_MHz": 1.99, "highest_NQR_line_MHz": 0.414}, "Mg1": {"Vzz_1e21_V_per_m2": 2.31, "asymmetry": 0.16, "Vzz_axis": "at 89° to its shortest bond (to Pd)", "isotope": "25Mg", "quadrupole_coupling_size_MHz": 11.1, "highest_NQR_line_MHz": 3.32}, "Mg2": {"Vzz_1e21_V_per_m2": -0.98, "asymmetry": 0.8, "Vzz_axis": "towards a neighbouring Mg", "isotope": "25Mg", "quadrupole_coupling_size_MHz": 4.74, "highest_NQR_line_MHz": 1.3}, "Pd": {"Vzz_1e21_V_per_m2": -5.16, "asymmetry": 0.73, "isotope": "105Pd", "quadrupole_coupling_size_MHz": 82.4, "highest_NQR_line_MHz": 22.8}}}, "ground_state": {"method": "r²SCAN", "program": "our DFT code", "energy_above_hull_meV_per_atom": 8, "magnetic_order": "none"}, "notes_on_the_results": {"notes": ["At Ca and Pd, a coarser mesh of k-points may change the gradient by up to a quarter, or by 0.04 × 10²¹ V/m² where it is small."]}, "run_times": {"this_property": ["Our DFT code, r²SCAN single point with electric field gradients, 2 runs (7 atoms): 14 s (1,323 k-points) and 28 s (2,673 k-points) on 16 vCPUs (AMD EPYC)."]}}